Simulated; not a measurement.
{"formula": "Rb3Li2PdF9", "space_group": "P-3m1", "property": "relaxed structure and formation energy", "method": {"name": "r²SCAN", "program": "dft", "known_error": "On oxides and halides in our tests, it missed measured formation enthalpies by 0.07 eV per atom and volumes by 1% on average. Its competing phases and elements may have used any of our builds. Put on one zero, their energies agreed within 0.13 meV per atom in nine of ten, but about one magnetic run in fifty ended in another state."}, "notes": ["A learned potential took the relaxation's first steps, and DFT finished it. No distortion of lower symmetry was looked for, except any that an order of spins or orbitals brings, so the crystal may be unstable against one.", "The hull is built from a list of measured and predicted phases of these elements, in the same method. Most of those were relaxed by a learned potential and then loosely by DFT, which in a few left the potential's cell as it was.", "In our tests the cohesive energies of 22 transition metals missed by 0.4 eV per atom on average, and a compound carries its elements' errors in proportion.", "A label such as Rb1 counts that element's sites, in the structure's order.", "The formation energy is relative to bcc Rb, bcc Li, fcc Pd (ferromagnetic in r²SCAN, unlike the real metal; the moments lower that metal by about 10 meV per Pd atom) and F₂ molecules.", "Our list of phases has no other structure of this formula, so none was compared.", "In our tests on compounds of Rh, Ir, Pd, Pt or Au with oxygen or a halogen, the gap in r²SCAN was typically 30 to 50% narrower than HSE06's, which may itself be too wide."], "values": {"formation_energy_eV_per_atom": -2.614, "energy_above_hull_meV_per_atom": 18, "cohesive_energy_eV_per_atom": 3.77, "band_gap_eV": 2.3, "gap_is_direct": false, "least_direct_gap_eV": 2.41, "density_g_per_cm3": 4.05, "volume_Å3_per_atom": 14.98, "magnetic_order": "none", "dimensions_of_bonding": 3, "is_polar": false, "nearest_neighbours_Å": {"Li–F": 1.83, "Pd–F": 1.92, "Rb–F": 2.9}, "neighbours": {"Rb1": "12 F (6 at 2.95 and 6 at 3.07 Å) [RbF₁₂ cuboctahedron]", "Rb2": "12 F (3 at 2.90, 6 at 2.96 and 3 at 3.09 Å) and 1 Li at 3.02 Å [RbF₁₂ cuboctahedron]", "Li": "6 F (3 at 1.83 and 3 at 2.69 Å) [LiF₆ octahedron, uneven bonds, angles 72 to 107°]", "Pd": "6 F at 1.92 Å [PdF₆ octahedron]", "F1": "2 Li at 1.83 Å (180° apart) and 4 Rb (2 at 2.90 and 2 at 2.95 Å)", "F2": "1 Pd at 1.92 Å, 1 Li at 2.69 Å and 4 Rb (2 at 2.96, 1 at 3.07 and 1 at 3.09 Å)"}, "shortest_distances_of_other_pairs_Å": {"Li–Li": 3.65, "Rb–Pd": 3.67}, "lowest_mixture_of_other_formulas": [{"formula": "Rb2PdF6", "space_group": "Fm-3m", "share_of_atoms": 0.6, "formation_energy_eV_per_atom": -2.34, "structure_is_from": "the Materials Project"}, {"formula": "LiF", "space_group": "Fm-3m", "share_of_atoms": 0.267, "formation_energy_eV_per_atom": -3.171, "structure_is_from": "the Materials Project"}, {"formula": "RbF", "space_group": "Fm-3m", "share_of_atoms": 0.133, "formation_energy_eV_per_atom": -2.87, "structure_is_from": "the Materials Project"}], "energy_above_that_mixture_meV_per_atom": 18}, "structure": {"cell": {"a": 5.893, "c": 7.471}, "sites": [["Rb", "1a", 0, 0, 0], ["Rb", "2d", "1/3", "2/3", 0.315], ["Li", "2d", "1/3", "2/3", 0.9108], ["Pd", "1b", 0, 0, 0.5], ["F", "3e", 0.5, 0, 0], ["F", "6i", 0.154, 0.846, 0.6476]], "relaxed_in": "r²SCAN", "before_relaxation": {"source": "a calculated one from the Alexandria database", "space_group": "P-3m1", "cell": {"a": 6.035, "c": 7.693}, "sites": [["Rb", "1a", 0, 0, 0], ["Rb", "2d", "1/3", "2/3", 0.3159], ["Li", "2d", "1/3", "2/3", 0.9162], ["Pd", "1b", 0, 0, 0.5], ["F", "3e", 0.5, 0, 0], ["F", "6i", 0.153, 0.847, 0.6465]]}}, "notes_on_the_results": {"notes": ["Through its 6 F, Li shares corners with 3 Li (Li–F–Li 180°) and 3 Pd. Through its 6 F, Pd shares corners with 6 Li. That count leaves out Rb.", "No moments survive from a start with parallel spins.", "The band gap is indirect, from A to L. The least direct gap lies at L."]}, "run_times": {"relaxation_and_ground_state": ["The learned potential PET-MAD, first guess at the structure, which DFT may not use (15 atoms): 12 s on 4 vCPUs (AMD EPYC).", "r²SCAN single point, 2 runs (15 atoms): 25 s (48 k-points, spin-polarised) and 28 s (240 k-points) on 4 vCPUs (Intel Xeon).", "r²SCAN relaxation (15 atoms, 48 k-points, 5 steps): 14 s on 4 vCPUs (Intel Xeon).", "r²SCAN single point with band energies, 2 runs (15 atoms, 48 k-points): 13 s (bands at 22 k-points) and 17 s (bands at 40 k-points) on 4 vCPUs (Intel Xeon).", "Together these used 7.3 vCPU-minutes."]}}